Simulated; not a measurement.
{"formula": "NaCN2H", "space_group": "Pbcm", "property": "electric field gradients and quadrupole couplings", "method": {"name": "r²SCAN", "program": "dft", "known_error": "In our tests on 74 crystals, 83 quadrupole couplings of various elements lay typically 10% from the measured ones, and within 25% four times in five, though small ones can be far off."}, "notes": ["The gradients are for atoms at rest. Vzz is the tensor's principal value of largest size. A coupling is the size of eQVzz/h, for the isotope's tabulated quadrupole moment Q (Stone, IAEA, INDC(NDS)-0833, 2021). A site's number counts its element's sites in the structure's order.", "Our tests had no ²H, and no ¹⁴N in a molecule. Where water or a CH₃, NH₃ or NH₄ group turns, a measured coupling is an average, and can be far smaller.", "The remaining notes are on the crystal's structure and ground state.", "The gap in r²SCAN is typically 20 to 30% too narrow, by our tests."], "values": {"sites": {"Na": {"Vzz_1e21_V_per_m2": -0.37, "asymmetry": 0.12, "Vzz_axis": "at 68° to its shortest bond (to N)", "isotope": "23Na", "quadrupole_coupling_size_MHz": 0.931, "highest_NQR_line_MHz": 0.467}, "C": {"Vzz_1e21_V_per_m2": -4.14, "asymmetry": 0.21}, "N1": {"Vzz_1e21_V_per_m2": 6.25, "asymmetry": 0.67, "isotope": "14N", "quadrupole_coupling_size_MHz": 3.09, "highest_NQR_line_MHz": 2.84}, "N2": {"Vzz_1e21_V_per_m2": 2.97, "asymmetry": 0.14, "isotope": "14N", "quadrupole_coupling_size_MHz": 1.47, "highest_NQR_line_MHz": 1.15}, "H": {"Vzz_1e21_V_per_m2": 3.63, "asymmetry": 0.08, "isotope": "2H", "quadrupole_coupling_size_MHz": 0.251, "highest_NQR_line_MHz": 0.193}}}, "structure": {"cell": {"a": 3.461, "b": 10.395, "c": 6.424}, "sites": [["Na", "4c", 0.2326, 0.25, 0], ["C", "4d", 0.1964, 0.5494, 0.25], ["N", "4d", 0.119, 0.4299, 0.25], ["N", "4d", 0.2946, 0.6593, 0.25], ["H", "4d", 0.1712, 0.9133, 0.25]], "relaxed_in": "r²SCAN", "starting_structure": "a measured one from the Crystallography Open Database"}, "ground_state": {"method": "r²SCAN", "program": "dft", "energy_above_hull_meV_per_atom": 41, "magnetic_order": "none"}, "notes_on_the_results": {"notes": ["Among the atoms of Na, Vzz lies along 2 different directions."]}, "run_times": {"this_property": ["r²SCAN single point with electric field gradients (20 atoms, 162 k-points): 12 s on 4 vCPUs (AMD EPYC)."]}}